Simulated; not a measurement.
{"formula": "GeV4S8", "space_group": "I-4m2", "property": "orbital make-up of the electronic states", "method": {"name": "r²SCAN, with Löwdin's projections of the states", "program": "our DFT code", "known_error": "In our tests on 61 crystals, our DFT code and VASP agreed within 0.05 eV on a centre and 1 point on a share nine times in ten, but another choice of orbitals often changes a share by 10 to 60% of itself, and typically moves a centre by 0.1 eV, or by 0.3 for an early metal's d and 0.7 for a metal's p."}, "notes": ["Our DFT code projects the states on free atoms' orbitals, made orthogonal by Löwdin's method, and our own script averages over energy, so counts and shares are approximate.", "A shell's centre is the mean energy of the middle 80% of its filled states, over all its element's atoms, and its marks are the means around their 10% and 90% points. Its count includes its share of the bonds, so a formally empty shell has one too.", "Energies are from the valence-band top, and states are counted down to −17 eV. A shell may have gaps between its marks, so its centre is a mean and needn't be a level. Weight in a distant band can pull a mark far out, and the centre too.", "The shares of the highest filled and the lowest empty state are means over any states that are degenerate with them. Those within 0.3 eV can differ, since a flatter band nearby can outweigh that state.", "The rest of the states lies in shells that aren't named, such as most elements' outer s, or in no orbital, as between the atoms. Most metals' empty p shells aren't projected on, so their neighbours' counts and shares take in part of that weight.", "The remaining notes are on the crystal's structure and ground state.", "r²SCAN can choose the wrong magnetic order, or give one to a crystal that really has none."], "caution": "The crystal's structure or ground state is in some doubt; see the notes after the results.", "structure": {"cell": {"a": 6.895, "c": 9.88}, "sites": [["Ge", "2a", 0, 0, 0], ["V", "8i", 0.2123, 0, 0.3899], ["S", "8i", 0.2524, 0, 0.6258], ["S", "8i", 0.2677, 0, 0.1344]], "relaxed_in": "r²SCAN", "starting_structure": "a calculated one from the Materials Project"}, "values": {"filled_shells": {"Ge 4s": {"electrons_per_atom": 1.3, "centre_eV": -10.72, "lower_mark_eV": -15.1, "upper_mark_eV": -5.8}, "Ge 4p": {"electrons_per_atom": 2.1, "centre_eV": null, "lower_mark_eV": null, "upper_mark_eV": -3.0}, "V 3d": {"electrons_per_atom": 3.8, "centre_eV": -2.04, "lower_mark_eV": -5.8, "upper_mark_eV": -0.2}, "S 3p": {"electrons_per_atom": 4.6, "centre_eV": -3.53, "lower_mark_eV": -5.7, "upper_mark_eV": -1.8}}, "shares_within_0.3_eV_of_the_valence_band_top_percent": {"V 3d": 81, "S 3p": 16, "Ge 4p": 1, "the rest": 3}, "shares_within_0.3_eV_of_the_conduction_band_bottom_percent": {"V 3d": 77, "S 3p": 17, "Ge 4p": 2, "the rest": 4}, "shares_of_the_highest_filled_state_percent": {"V 3d": 63, "S 3p": 35, "the rest": 2}, "shares_of_the_lowest_empty_state_percent": {"V 3d": 78, "S 3p": 13, "Ge 4p": 4, "the rest": 5}}, "ground_state": {"method": "r²SCAN", "program": "our DFT code", "energy_above_hull_meV_per_atom": 4, "magnetic_order": "antiferromagnetic"}, "notes_on_the_results": {"notes": ["Part of Ge 4p lies far down, among the s bands, which pull its lower mark down to −13.8 eV, and can pull its centre too, which comes out at −7.21 eV, so neither is given as a value.", "The remaining notes are on the crystal's structure and ground state.", "The crystal's structure is within 0.1 Å of space group F-43m.", "The crystal's relaxation began in space group Imm2 with 13 atoms in the primitive cell, and didn't keep that symmetry, though it ended within 0.03 Å of some that it had lacked.", "The starting and relaxed structures are both distorted forms of one more symmetric crystal, but about different axes of it. The given structure, and any values by direction, are those of one domain of that distortion. A mixture of domains, or warmth, could average the distortion out.", "Calculated moments can open a gap as narrow as this crystal's in one that is really a metal, as r²SCAN's do in TaSe₂, though a real gap may also be wider."]}, "run_times": {"this_property": ["Our DFT code, r²SCAN single point with density of states (26 atoms, 75 k-points, 384-point k-mesh for the density of states, spin-polarised): 4.2 min on 16 vCPUs (AMD EPYC)."]}}